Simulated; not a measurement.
{"material": "Pd5CdSe", "space_group": "P4/mmm (123)", "method": "Plane-wave PAW DFT in our DFT code, on a perfect, fully ordered crystal, which may really be disordered, or stable only at another pressure or temperature. The main method, r²SCAN, relaxed it at 0 K within its space group, and searched its primitive cell for a lower electronic or magnetic state. Its Fermi surface is in r²SCAN, PBEsol, LAK (the meta-GGA of Lebeda, Aschebrock and Kümmel), HSE06 and r²SCAN with spin–orbit coupling, all from that structure and any moments, with no further search. Spin–orbit coupling is left out unless it's named. The interpolated bands were cut into sheets at a row of energies, for a thermal mean at 295 K, and Chambers's formula was summed over the electrons' semiclassical orbits on them, without magnetic breakdown. Except in any section on phonons, the scattering isn't calculated. Every state is assumed to have either the same mean free path λ or the same relaxation time, whose size then cancels from the weak-field Hall coefficient.", "definitions": "The Hall tensor R is that of E = (R B) × J, and is negative for electrons. Its mean is a third of its trace. The Hall density is 1/|eR|, from that mean, and counts the carriers only for a single round pocket. ρλ is the resistivity times an equal path, and its mean is that of the mean conductivity. The Hall mobility is the size of the mean R over the mean resistivity, so in an anisotropic metal it mixes directions. It's left out where the anisotropy is extreme, or puts it above the mobility for every choice of axes. The ballistic conductance is per area of the named plane. x lies along a, y in the plane of a and b, and z at right angles to both.", "tests": "Our tests, as shares of a Hall tensor's largest component (or of 0.5e-10 m³/C, if that is more), for assumed scattering: in the main method, finer meshes and sheets moved about 4,000 metals' tensors at 0 K by a median 0.3%, about one in 100 by over 10%, and the worst by 56%. Our own sum over the triangles stands in for the orbits where the usual sheets failed, where ρλ differs over tenfold between directions, or where the tensors at 0 and 295 K lie very far apart. In PBEsol, VASP with BoltzTraP2 repeated 131 cells of up to 8 atoms within a median 2.5% for equal paths and 5% for equal times, though a tenth were over about 20% off, and the worst 73%. The finer settings moved the mean transverse magnetoresistance at 100 T nm by a median 0.3% of itself and up to 20%, where it's over 0.001%. HSE06's k-mesh is twice as coarse as the others', and neither it nor the phonons' meshes were tested.", "lab_check": "Our Hall coefficients missed their lab check, which was fixed beforehand for equal paths. In 15 nonmagnetic compounds at room temperature, two of them silicides and none an aluminide, the main method's differed from the measured ones by a median 59%, with one sign wrong, and 5 of 14 elements' signs were wrong too. For equal times the compounds' differed by 57%, with no sign wrong. With the phonons' own scattering they differed by 39%, with no sign wrong, in the 14 that gave a value. Most of the measurements are of films or were read off figures, and three doubtful ones were left out. Other studies of three of our worst misses, which we looked for only afterwards, differ from those used by up to tenfold and lie nearer to ours, so these figures may overstate our errors up to twofold.", "series": ["Crystals in P4/mmm with 1+4 Pd, 1 Se and 1 X in the primitive cell: Hall coefficients", "Crystals in P4/mmm with 1 Cd, 1+4 Pd and 1 X in the primitive cell: Hall coefficients"], "doubts": ["Some of these results are doubtful; see the notes after them."], "with_the_phonons'_scattering": "Its phonons weren't calculated, so its stability is unchecked too.", "Hall_coefficient_at_295_K_for_assumed_scattering_1e-10_m3_C": {"r²SCAN": {"equal_mean_free_paths": {"field along a": 4.1, "field along c": -5.06, "mean": 1.05}, "equal_relaxation_times": {"field along a": 5.09, "field along c": 0.112, "mean": 3.43}}, "PBEsol": {"equal_mean_free_paths": {"field along a": 3.88, "field along c": -3.84, "mean": 1.31}, "equal_relaxation_times": {"field along a": 7.55, "field along c": 1.64, "mean": 5.58}}, "LAK": {"equal_mean_free_paths": {"field along a": 4.55, "field along c": -3.48, "mean": 1.88}, "equal_relaxation_times": {"field along a": 4.23, "field along c": 1.47, "mean": 3.31}}, "HSE06": {"equal_mean_free_paths": {"field along a": 5.51, "field along c": -3.16, "mean": 2.62}, "equal_relaxation_times": {"field along a": 5.83, "field along c": -0.188, "mean": 3.83}}, "r²SCAN with spin–orbit coupling": {"equal_mean_free_paths": {"field along a": 4.26, "field along c": -6.3, "mean": 0.74}, "equal_relaxation_times": {"field along a": 5.16, "field along c": 1.12, "mean": 3.82}}}, "its_mean_for_equal_paths": {"sign": "All 5 methods with a value have it positive, though they share that assumption.", "range_across_methods_1e-10_m3_C": 1.88, "as_percent_of_their_mean_size": 120.0}, "from_that_mean": {"r²SCAN": {"sign": "as of holes", "Hall_density_1e22_per_cm3": 5.96, "Hall_density_per_atom": 0.978, "Hall_mobility_for_each_nm_of_path_cm2_V_s": 0.43}, "PBEsol": {"sign": "as of holes", "Hall_density_1e22_per_cm3": 4.77, "Hall_density_per_atom": 0.782, "Hall_mobility_for_each_nm_of_path_cm2_V_s": 0.511}, "LAK": {"sign": "as of holes", "Hall_density_1e22_per_cm3": 3.33, "Hall_density_per_atom": 0.546, "Hall_mobility_for_each_nm_of_path_cm2_V_s": 0.796}, "HSE06": {"sign": "as of holes", "Hall_density_1e22_per_cm3": 2.38, "Hall_density_per_atom": 0.391, "Hall_mobility_for_each_nm_of_path_cm2_V_s": 0.99}, "r²SCAN with spin–orbit coupling": {"sign": "as of holes", "Hall_density_1e22_per_cm3": 8.43, "Hall_density_per_atom": 1.38, "Hall_mobility_for_each_nm_of_path_cm2_V_s": 0.295}}, "by_band_in_r²SCAN_for_equal_paths": {"about": "The bands near the Fermi level, upwards in energy, but for those with next to no part. Two that a screw axis sticks together on a face of the zone count as one.", "bands": [{"percent_of_the_conductivity": 0.0, "part_of_the_mean_Hall_coefficient_1e-10_m3_C": 0.033}, {"percent_of_the_conductivity": 53.7, "part_of_the_mean_Hall_coefficient_1e-10_m3_C": 4.92}, {"percent_of_the_conductivity": 46.2, "part_of_the_mean_Hall_coefficient_1e-10_m3_C": -3.9}]}, "magnetoresistance": {"about": "The rise of the resistivity in a field, in % and to no finer than 0.001, for equal paths. It depends only on the field times the path. A mean is over fields and currents along x, y and z. These values have no lab check.", "transverse_mean": {"r²SCAN": {"100 T nm": 1.7, "1000 T nm": 43.0}, "PBEsol": {"100 T nm": 2.2, "1000 T nm": 52.0}, "LAK": {"100 T nm": 1.4, "1000 T nm": 37.0}, "HSE06": {"100 T nm": 1.6, "1000 T nm": 39.0}, "r²SCAN with spin–orbit coupling": {"100 T nm": 1.5, "1000 T nm": 42.0}}, "longitudinal_mean": {"r²SCAN": {"100 T nm": 0.61, "1000 T nm": 16.0}, "PBEsol": {"100 T nm": 0.66, "1000 T nm": 16.0}, "LAK": {"100 T nm": 0.51, "1000 T nm": 13.0}, "HSE06": {"100 T nm": 0.55, "1000 T nm": 13.0}, "r²SCAN with spin–orbit coupling": {"100 T nm": 0.48, "1000 T nm": 17.0}}, "in_r²SCAN_at_100_T_nm": {"field along x": {"current along x": 0.8, "current along y": 2.1, "current along z": 1.2}, "field along y": {"current along x": 2.1, "current along y": 0.8, "current along z": 1.2}, "field along z": {"current along x": 1.8, "current along y": 1.8, "current along z": 0.24}}}, "Fermi_surface": {"r²SCAN": {"rho_lambda_1e-16_ohm_m2": {"along a": 24.5, "along c": 24.1, "mean": 24.3}, "mean_speed_1e5_m_s": 4.93, "ballistic_conductance_1e15_S_m2": {"(001)": 0.291, "(100)": 0.297, "(110)": 0.304, "(101)": 0.314, "(111)": 0.308}}, "PBEsol": {"rho_lambda_1e-16_ohm_m2": {"along a": 26.6, "along c": 23.8, "mean": 25.6}, "mean_speed_1e5_m_s": 4.79, "ballistic_conductance_1e15_S_m2": {"(001)": 0.297, "(100)": 0.276, "(110)": 0.288, "(101)": 0.294, "(111)": 0.291}}, "LAK": {"rho_lambda_1e-16_ohm_m2": {"along a": 23.2, "along c": 24.3, "mean": 23.5}, "mean_speed_1e5_m_s": 5.11, "ballistic_conductance_1e15_S_m2": {"(001)": 0.284, "(100)": 0.31, "(110)": 0.314, "(101)": 0.328, "(111)": 0.319}}, "HSE06": {"rho_lambda_1e-16_ohm_m2": {"along a": 26.1, "along c": 27.2, "mean": 26.5}, "mean_speed_1e5_m_s": 5.99, "ballistic_conductance_1e15_S_m2": {"(001)": 0.261, "(100)": 0.275, "(110)": 0.28, "(101)": 0.291, "(111)": 0.283}}, "r²SCAN with spin–orbit coupling": {"rho_lambda_1e-16_ohm_m2": {"along a": 25.5, "along c": 24.2, "mean": 25.1}, "mean_speed_1e5_m_s": 4.78, "ballistic_conductance_1e15_S_m2": {"(001)": 0.287, "(100)": 0.288, "(110)": 0.292, "(101)": 0.306, "(111)": 0.297}}}, "at_0_K": {"Hall_coefficient_1e-10_m3_C": {"r²SCAN": {"equal_mean_free_paths": {"field along a": 5.0, "field along c": -6.15, "mean": 1.28}, "equal_relaxation_times": {"field along a": 5.22, "field along c": 0.22, "mean": 3.56}}}, "largest_change_of_a_component_with_finer_meshes_and_sheets_in_r²SCAN": {"equal_mean_free_paths": {"1e-10_m3_C": 0.009, "percent_of_the_largest_component": 0.2}, "equal_relaxation_times": {"1e-10_m3_C": 0.017, "percent_of_the_largest_component": 0.3}}}, "copper_calculated_likewise": {"Hall_coefficient_at_295_K_1e-10_m3_C": {"with_the_phonons'_scattering": {"r²SCAN": -0.399, "PBEsol": -0.389, "RPBE": -0.477}, "equal_mean_free_paths": {"r²SCAN": -0.357, "PBEsol": -0.358, "LAK": -0.35, "HSE06": -0.375}, "equal_relaxation_times": {"r²SCAN": -0.452, "PBEsol": -0.453, "LAK": -0.444, "HSE06": -0.472}}, "transverse_magnetoresistance_at_100_T_nm_percent": {"r²SCAN": 0.027, "PBEsol": 0.027, "LAK": 0.027, "HSE06": 0.028}}, "structure_in_r²SCAN": {"conventional_cell": {"lengths_A": [4.0282, 4.0282, 7.0744], "angles_deg": [90.0, 90.0, 90.0]}, "primitive_vectors_A": [[4.0282, 0.0, 0.0], [0.0, 4.0282, 0.0], [0.0, 0.0, 7.0744]], "fractional_sites": [["Pd", 0.0, 0.0, 0.0], ["Pd", 0.0, 0.5, 0.2832], ["Pd", 0.5, 0.0, 0.2832], ["Pd", 0.0, 0.5, 0.7168], ["Pd", 0.5, 0.0, 0.7168], ["Cd", 0.5, 0.5, 0.0], ["Se", 0.0, 0.0, 0.5]]}, "notes_on_the_results": {"doubts": ["For a field along at least one axis, the Hall coefficient's sign depends on the scattering.", "In r²SCAN its bands' parts of the mean Hall coefficient for equal paths nearly cancel, so unequal scattering could change even its sign."]}, "run_times": ["r²SCAN relaxation of the crystal, with a search for lower electronic states, in our DFT code (7 atoms): 131 s on 32 vCPUs (Intel Xeon).", "r²SCAN Fermi sheets at 295 K, with their orbits in a magnetic field, in our DFT code (7 atoms): 121 s on 16 vCPUs (Intel Xeon).", "r²SCAN Fermi sheets at 0 K, with their orbits in a magnetic field, in our DFT code, 2 runs (7 atoms): 25 to 32 s each on 16 vCPUs (AMD EPYC).", "PBEsol Fermi sheets at 295 K, with their orbits in a magnetic field, in our DFT code (7 atoms): 187 s on 16 vCPUs (Intel Xeon).", "LAK Fermi sheets at 295 K, with their orbits in a magnetic field, in our DFT code (7 atoms): 76 s on 16 vCPUs (Intel Xeon).", "HSE06 Fermi sheets at 295 K, with their orbits in a magnetic field, in our DFT code (7 atoms): 228 s on 16 vCPUs (Intel Xeon).", "r²SCAN with spin–orbit coupling Fermi sheets at 295 K, with their orbits in a magnetic field, in our DFT code (7 atoms): 70 s on 16 vCPUs (AMD EPYC)."]}